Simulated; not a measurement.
{"property": "XPS core-level shifts at a defect", "host": "bulk hexagonal BN", "formula": "BN", "space_group": "P6_3/mmc", "defect": "C on a site of B next to a vacancy of N", "symbol": "C_B–v_N(0)", "charge": 0, "series": ["Core-level shifts of C in bulk hexagonal BN", "Core-level shifts of the host's atoms around a guest on a site of B next to a vacancy of N in bulk hexagonal BN"], "method": "Every value is calculated by DFT, and not measured, in the plane-wave PAW program VASP 6.6.1. The cell has 168 sites, on the measured lattice (Wyckoff, Crystal Structures, volume 1, 1963), with one mean-value k-point, a cutoff of 410 eV and the PAW files B_GW, C and N. The start is the lowest state of this charge in an earlier search of many sites, shapes and spins, in r²SCAN and HSE06. Its relaxation is in the meta-GGA r²SCAN, as a closed shell. That state's bonds, charges and core levels are used to choose at most three atoms, within 5.5 Å of the defect. On that structure, r²SCAN, the screened hybrid HSE06 and the GGA PBEsol give each one's binding energy as the difference of two total energies (ΔSCF), without and with a whole core hole. Its electron leaves the cell, the valence electrons relax, and the atoms and the other core electrons are held. The hole has no spin, and there is no spin–orbit coupling. Such an energy holds a constant of the PAW file, so only its shift is given, from a reference in the same supercell. Our own code aligns each cell with the perfect one by its far atoms' core levels, and takes out the potential of a charged defect's images, as Kumagai and Oba's point charges (Phys. Rev. B 89, 195205) in the crystal's calculated static permittivity. Bader charges are from critic2, with the smooth valence density summed in the whole density's basins, so they can differ from all-electron ones. The warm-ups start from neutral atoms' density, which in a charged cell draws a harmless warning from VASP's mixer (BRMIX).", "definitions": "A positive shift is to a higher binding energy. It's that between two peaks of one sample, with one Fermi level, in the limit of few defects. A defect that moves the Fermi level also moves all the peaks together, which isn't counted. A charged defect's own potential is counted, with no screening by free carriers or by a nearby defect of the other sign. The initial-state part is from the Kohn–Sham core level in the ground state, and the screening part is the rest, which is negative where the electrons screen the hole better than at the reference. The final state is the one that an SCF with a closed shell reached, and there are no satellites, widths or intensities. Few atoms lie beside a dilute defect, so a shift doesn't show that its peak could be seen. A small v is a vacancy.", "lab_check": "This method missed its lab check, whose mark was a mean miss of 25%. On 36 shifts of a host's atom with one or two known bonds changed, r²SCAN's mean miss was 0.63 eV, or 56% of the measured shifts' mean size (59% in HSE06 and 52% in PBEsol). Of the 34 that were measured at 0.3 eV or more, it gave 33 the right sign and 1 almost no shift, but it gave the smaller shift of Si–H in silicon the wrong sign. All are lines of O, C, Si, Ge or As, so no metal's line was checked, and none was measured at a lone defect in a bulk crystal. They are of the same bond at a surface, at an interface or in a film, where its strain, screening and charge differ. Our shift was too large in 13 of the 14 where our defect was charged (mostly O–H), and too small in 15 of the 22 where it was neutral. On 6 shifts between two forms of a guest, mostly in heavily doped or implanted samples, r²SCAN's mean miss was 2.55 eV (89%), with every sign right. Most of that miss is from two shifts in SiO₂ between forms of opposite charge, which it made about 2.5 times too large.", "known_error": "In our tests in r²SCAN, a cell about twice as large moved 35 shifts at 16 charged defects by a mean 0.02 eV (1.5% of their mean size) and at most 0.08, and 12 shifts at 6 neutral ones by a mean 0.04 eV (6%) and at most 0.15, at a deep defect in silicon. A cutoff of 600 eV with harder PAW files for the light elements moved 20 shifts by a mean 0.01 eV (0.7%). Like atoms' core levels in the perfect cells differ by up to 0.04 eV, and mostly by under 0.01, so a shift of under 0.1 eV means little. Searching 61 defects again, with three times the random moves, found a lower state at 7 of their 183 stable charges (4%).", "notes": ["Any electrons in the empty site are counted in its neighbours' Bader charges, and can be shared out unevenly among like atoms, so only their sum is reliable.", "In our test on one pair of gas molecules, the frozen core of this PAW file for B made the B 1s shift 7% larger than all-electron ΔSCF's in PySCF."], "lines": [{"line": "C 1s", "atom": "C1", "which": "the defect's own C", "neighbours_in_r²SCAN": "2 N at 1.38 Å", "Bader_charge_in_r²SCAN_e": 0.89, "against": "the line of C_N(-1) in the same crystal", "shift_eV": {"r²SCAN": 5.72, "HSE06": 5.98, "PBEsol": 5.41}, "agreement_between_methods": "The three methods agree on the sign. They span 0.57 eV, or 10% of their mean size.", "parts_in_r²SCAN_eV": {"initial_state": 6.01, "screening": -0.29}, "alignment_and_images_included_in_r²SCAN_eV": 0.63, "reference_sites_in_r²SCAN": [{"neighbours": "3 B at 1.46 Å", "Bader_charge_e": -2.5}]}, {"line": "N 1s", "atom": "N4", "which": "the N whose bonds the defect changes most, or one of several such, which is on or near a site of its own, 1.4 Å from the nearest part of the defect", "neighbours_in_r²SCAN": "1 C at 1.38 Å and 2 B at 1.46 to 1.47 Å", "Bader_charge_in_r²SCAN_e": -1.92, "against": "the line of N in the perfect crystal", "shift_eV": {"r²SCAN": 0.7, "HSE06": 0.7, "PBEsol": 0.72}, "agreement_between_methods": "The three methods agree on the sign. They span 0.02 eV, or 3% of their mean size.", "parts_in_r²SCAN_eV": {"initial_state": 0.95, "screening": -0.25}, "alignment_and_images_included_in_r²SCAN_eV": -0.06, "reference_sites_in_r²SCAN": [{"neighbours": "3 B at 1.45 Å", "Bader_charge_e": -2.22}]}, {"line": "B 1s", "atom": "B2", "which": "the B whose bonds the defect changes most, or one of several such, which is on or near a site of its own, 1.3 Å from the nearest part of the defect", "neighbours_in_r²SCAN": "2 N at 1.46 to 1.53 Å and 1 B at 1.99 Å", "Bader_charge_in_r²SCAN_e": 1.47, "against": "the line of B in the perfect crystal", "shift_eV": {"r²SCAN": -0.39, "HSE06": -0.26, "PBEsol": -0.3}, "agreement_between_methods": "The three methods agree on the sign. They span 0.13 eV, or 41% of their mean size.", "parts_in_r²SCAN_eV": {"initial_state": 0.44, "screening": -0.83}, "alignment_and_images_included_in_r²SCAN_eV": -0.06, "reference_sites_in_r²SCAN": [{"neighbours": "3 N at 1.45 Å", "Bader_charge_e": 2.22}]}], "structure_in_r²SCAN": {"shape": "One C lies 0.49 Å from a 3-fold site of B, with 2 N at 1.38 Å. A 3-fold site of N is empty, 1.63 Å from the C. Of the host's other atoms, these have drawn together: B–B from 2.50 to 1.99 Å.", "largest_force_eV_per_Å": 0.03, "triplet_above_the_closed_shell_at_this_structure_and_k_point_eV": 1.25, "nearest_and_most_shifted_atoms": {"columns": "atom, x, y and z (Å from the defect's middle), Bader charge (e), and initial-state shift (eV; B 1s, C 1s and N 1s) from its own site in the perfect crystal, or for one of the defect's own atoms from its reference", "rows": ["C1 -0.666 0.405 -0.237 +0.89 +6.01", "B2 1.837 0.076 0.394 +1.47 +0.44", "B3 0.854 -1.657 0.402 +1.48 +0.36", "N4 -1.823 -0.279 0.086 -1.92 +0.95", "N5 -0.666 1.750 0.082 -1.93 +0.90", "N6 -0.469 -2.401 0.326 -2.19 +0.36", "N7 1.831 1.606 0.330 -2.19 +0.34", "B8 0.636 2.418 0.204 +2.21 +0.31", "B9 -1.757 -1.748 0.200 +2.21 +0.35", "B10 -3.109 0.398 0.221 +2.21 +0.18", "B11 -1.886 2.533 0.219 +2.21 +0.17", "N12 3.187 -0.454 0.260 -2.23 -0.25", "N13 1.980 -2.567 0.273 -2.23 -0.26", "N14 -3.128 1.828 0.223 -2.22 +0.11", "B15 3.243 -1.889 0.255 +2.22 -0.41", "N16 -0.597 0.321 -3.222 -2.21 -0.19", "B17 -0.514 -3.899 0.294 +2.20 +0.39", "B18 3.103 2.389 0.293 +2.20 +0.35"]}, "references": {"C_N(-1)": "One C lies on a 3-fold site of N, with 3 B at 1.46 Å."}, "primitive_cell_Å": ["2.5040 0.0000 0.0000", "-1.2520 2.1685 0.0000", "0.0000 0.0000 6.6610"], "supercell_matrix": [[-2, 3, -1], [-2, 3, 1], [5, 3, -1]], "nearest_image_Å": 12.8}, "run_times": ["r²SCAN relaxation in VASP, with core levels and a triplet's single point, 2 runs (167 to 168 atoms): 270 to 493 s each on 16 vCPUs (AMD EPYC).", "r²SCAN relaxation of the perfect cell in VASP, with core levels (168 atoms): 107 s on 16 vCPUs (AMD EPYC).", "r²SCAN single point in VASP, and its Bader charges in critic2, 3 runs (167 to 168 atoms): 120 to 213 s each on 16 vCPUs (AMD EPYC).", "r²SCAN single points without a core hole and with each, in VASP, from a semilocal warm-up, 4 runs (167 to 168 atoms): 329 to 617 s each on 16 vCPUs (AMD EPYC, Intel Xeon).", "HSE06 single point without a core hole, in VASP, from a semilocal warm-up, 3 runs (167 to 168 atoms): 433 to 569 s each on 16 vCPUs (AMD EPYC, Intel Xeon).", "HSE06 single point with a core hole, in VASP, from a semilocal warm-up, 6 runs (167 to 168 atoms): 361 to 552 s each on 16 vCPUs (AMD EPYC).", "PBEsol single points without a core hole and with each, in VASP, from a semilocal warm-up, 4 runs (167 to 168 atoms): 134 to 252 s each on 16 vCPUs (AMD EPYC).", "PBEsol single point without a core hole, in VASP, from a semilocal warm-up (168 atoms): 57 s on 16 vCPUs (AMD EPYC)."]}